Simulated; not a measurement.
{"what": "the Si 2p and O 1s XPS lines at a defect", "defect": "a dangling bond on Si, backed by three Si", "place": "0.9 Å into the Si from interface 2, stretched Si(001) under SiO₂", "stack": "SiO₂ on stretched Si(001)", "series": ["XPS lines: the dangling bond left at site 110 in a stack of SiO₂ on Si(001) (model 3), and in stacks of the same bonding, by the stack's biaxial strain", "XPS lines: the dangling bonds of one stack, in a stack of SiO₂ on stretched Si(001)"], "model": "The clean cell has 208 atoms and is 11.1 × 11.1 Å in the plane. It repeats 18 Å of Si and 12 Å of amorphous SiO₂, with no vacuum. In the plane the Si is stretched by 1.5% from r²SCAN's lattice constant (a = 5.444 Å), and the oxide with it. The film is one small, fully bonded network of about 2.1 g/cm³, which stands in for the glass. The channel's atoms with one, two and three bonds to O number 2, 5 and 2 at interface 1, and 2, 5 and 0 at interface 2. The cell has the bonds of a model of SiO₂ on Si(001). That is one of 48 networks that were annealed by switching bonds under a model of springs, with six H atoms on chosen sorts of site. The learned potential PET-MAD relaxed the lowest, and r²SCAN chose among eight for a low energy, a clean gap, a small field in the channel and a usual density. The cell was aged until 47 anneals and pushes with PET-MAD proposed nothing that r²SCAN put 0.01 eV lower. r²SCAN then relaxed its atoms and its period. A real interface has many local structures, and this is only one. The disorder of so small a cell leaves a built-in field of about 0.5 V/nm in the film, in HSE06, which shifts its levels with depth.", "method": "XPS binding energies by ΔSCF in VASP 6.6.1, with plane waves to 420 eV and PAW potentials, in the screened hybrid HSE06, the meta-GGA r²SCAN and the GGA PBEsol, each self-consistent. A binding energy is the total energy with one core electron taken from one atom, less the ground state's, with the atoms held. The valence electrons relax about the hole. The hole is spherical and has no spin, and the other core electrons are frozen, so there are no multiplets, spin–orbit splittings, satellites or widths. The structures were relaxed beforehand in our DFT code's HSE06. The runs have the one k-point (¼, ¼, ¼). The electron leaves the cell, and the hole's periodic images are removed by this study's own solution of Komsa and Pasquarello's model, with the layers' calculated optical permittivities. That leaves a lone hole at its nearest interface, with the thick layer on each side going on for ever, and with any layer of under 8.5 Å between them as it is. No layer has free carriers. The defect has the lowest form that a search found near its site, from starts that were built by rule or proposed by learned potentials. It's named as it was built, and its bonds show what it became. Only a few of the added and near atoms have a hole. Most near ones were picked for a bond to an added atom or for the largest change of their potential in our DFT code, so they aren't typical. Each charge has the spin that a search for lower electronic states found in our DFT code, and keeps it with the hole. Of the charges that stayed at the defect, those given are up to three that HSE06 has lowest as the Fermi level crosses the gap of Si, with the one at its top, and the neutral one of a bare O vacancy. None under −4 was tried, and those over +4 only for some impurities and added protons. The defect's own images are removed by that model too, with static permittivities, and its cell is lined up with the clean stack at the far atoms. The PAW files are H, O and Si_GW. VASP's warning from BRMIX comes once, as a charged cell's run starts from neutral atoms' densities, and is harmless there. Where mixing didn't settle, a run went on by direct minimisation, and any error from FEXCP is that first try's.", "known_errors": "Against measurements, this study's HSE06 values (r²SCAN's at metals) were off on average by 0.32 eV (28.4%) in 55 shifts of atoms at interfaces or defects (with the right sign in 50 of the 51 of 0.3 eV or more), 0.33 eV (12.1%) in 16 shifts between layers (with the right sign in 16 of the 16 of 0.3 eV or more) and 0.42 eV (42% of a typical shift of 1 eV) in 38 lines counted from another element's or from a metal's Fermi level. Our marks are 25% with nine right signs in ten for each of the first two groups, and 0.5 eV for the third. By those, the first misses. Without GeO₂'s values, whose miss led us to change Ge's PAW file, the first group was 0.29 eV (26.6%) off, and the first misses. 49 more measured values have no calculated one. A measured peak's assignment to a bonding is itself often inferred, and some were measured on another shell, as Ga's and Ge's 3d. Of the shifts in the first two groups, Si's 36 were 0.20 eV (10.8%) off; O's 12 were 0.50 eV (32.1%) off. As a test of the frozen core, HSE06's shifts between gas molecules were set against all-electron ΔSCF in PySCF: Si 2p was, on average over 5 shifts, 0.26 eV (12%) too large; O 1s was, on average over 15 shifts, 0.02 eV (1%) off. In r²SCAN, a cell of twice the area moved six shifts in three clean stacks by up to 0.04 eV (4% of a shift of 1 eV), and a 4 × 4 mesh of k-points by up to 0.01. A shift between two layers includes this model's interface dipole. Its error can only be judged from the band offsets, which have the functional's own error too. Over this study's defects the size checks average 0.02, 0.03 and 0.07 eV at charges 0, ±1 and ±2 (about 9, 3 and 6% of the initial-state changes), though far-reaching forms have none. At ±3 and ±4, where few have one, the correction for the defect's images averages 0.4 eV (25%). No higher charge has one, so those are the least sure. ", "notes": ["An unpaired electron splits the lines of the atoms that it lies on, and the values are of the mean.", "No value is given where it wasn't run, as r²SCAN's hole had drawn electrons into an empty level. That is so in HSE06 for Si7 in charge 0.", "No value is given where the hole pulls an empty level under the filled ones, and draws electrons into it, which sudden photoemission need not do. That is so in r²SCAN and PBEsol for Si7 in charge 0."], "conventions": "A shift is positive where the binding energy is higher, and counts from a layer's mean line in the clean stack: Si 2p from that of the Si and O 1s from that of the amorphous SiO₂. A mean line is that of the layer's regular inner atoms, with their mean initial state and the mean screening of up to three of them. A shift's initial-state part is that of the core's Kohn–Sham level in the ground state, and its final-state part is the rest, which comes from how the hole is screened. Each binding energy is calculated as a difference from the same line in a gas, and put on an absolute scale by the measured Si 2p at 107.3 eV in SiH₄ (as given in Ozaki, arXiv:1607.05544, 2016) and O 1s at 539.9 eV in H₂O (as given in Huang, J. Chem. Theory Comput., 20, 7990, 2024). A shift uses no measured value. The valence edge of Si is its bulk's, at the layer's middle in the clean stack, in each functional's own bands, and a crystal's includes spin–orbit coupling. Its distance from this cell's last filled level is our DFT code's, with r²SCAN's for PBEsol. A measurement from the Fermi level is higher by that level's height over the edge. An IAO charge is an atom's charge in our DFT code's intrinsic atomic orbitals, in HSE06, without the hole. Atoms keep their numbers in the clean stack. A depth counts from the plane that divides two layers, which an interface's own atoms can lie on either side of. Both interfaces are stretched Si(001) under SiO₂. Added atoms follow the last. A change is an atom's binding energy with the defect, less its own in the clean stack. Places in Å count from the defect's centre, with z across the layers. A size check is what a cell of twice the area, relaxed again, would add to a line's initial-state part, going by the potential at that atom in our DFT code's HSE06. The values don't include it.", "mean_lines_of_the_clean_stack": [{"line": "Si 2p", "layer": "Si", "inner_atoms": 72, "of_which_a_hole_counts_in_the_mean": 1, "shift_eV": "the zero", "Si 2p binding energy from the valence edge of Si, eV": {"HSE06": 99.3, "r²SCAN": 99.43, "PBEsol": 99.75}, "standard_deviation_of_their_initial_state_shifts_in_PBEsol_eV": 0.08, "slope_of_the_layer's_initial_state_shifts_along_z_in_PBEsol_eV_per_nm": -0.02, "part of the line that is screening by the other layers, in the continuum model, eV": 0.02}, {"line": "Si 2p", "layer": "amorphous SiO₂", "inner_atoms": 16, "of_which_a_hole_counts_in_the_mean": 3, "shift_eV": {"HSE06": 4.2, "r²SCAN": 4.31, "PBEsol": 3.92}, "Si 2p binding energy from the valence edge of Si, eV": {"HSE06": 103.5, "r²SCAN": 103.74, "PBEsol": 103.68}, "standard_deviation_of_their_initial_state_shifts_in_PBEsol_eV": 0.25, "slope_of_the_layer's_initial_state_shifts_along_z_in_PBEsol_eV_per_nm": 0.74, "part of the line that is screening by the other layers, in the continuum model, eV": -0.21}, {"line": "O 1s", "layer": "amorphous SiO₂", "inner_atoms": 26, "of_which_a_hole_counts_in_the_mean": 3, "shift_eV": "the zero", "O 1s binding energy from the valence edge of Si, eV": {"HSE06": 532.43, "r²SCAN": 532.73, "PBEsol": 532.91}, "standard_deviation_of_their_initial_state_shifts_in_PBEsol_eV": 0.16, "slope_of_the_layer's_initial_state_shifts_along_z_in_PBEsol_eV_per_nm": 0.74, "part of the line that is screening by the other layers, in the continuum model, eV": -0.24}], "the_same_atoms_in_the_clean_stack": [{"atom": "Si7", "place": "0.8 Å into the Si from interface 2", "bonds_angstrom": {"H110": 1.481, "Si15": 2.385, "Si16": 2.401, "Si8": 2.445}, "iao_charge": 0.1, "Si 2p shift, eV": {"HSE06": 0.18, "r²SCAN": 0.19, "PBEsol": 0.12}, "parts_of_PBEsol's_shift_eV": {"initial_state": -0.06, "final_state": 0.18}}, {"atom": "O186", "place": "2.1 Å into the amorphous SiO₂ from interface 2", "bonds_angstrom": {"Si128": 1.612, "Si116": 1.617}, "bond_angles_degrees": [158], "iao_charge": -0.92, "O 1s shift, eV": {"HSE06": -0.11, "r²SCAN": -0.11, "PBEsol": -0.12}, "parts_of_PBEsol's_shift_eV": {"initial_state": 0.18, "final_state": -0.3}}], "with_the_defect": [{"charge": "0", "net_spin_moment_mu_B": 1, "hirshfeld_spins_in_dft's_HSE06": {"Si7": 0.57}, "Fermi levels at which our DFT code's HSE06 has it lowest of the charges that stayed at the defect, in eV over the valence edge of Si where that layer comes nearest, in a gap of 0.88 eV": [0.0, 0.88], "place": "0.9 Å into the Si from interface 2", "atoms_with_a_hole": [{"atom": "Si7", "which": "0.0 Å from the defect's centre", "place": "0.9 Å into the Si from interface 2", "bonds_angstrom": {"Si15": 2.368, "Si16": 2.376, "Si8": 2.436}, "bond_angles_degrees": [110, 111, 111], "iao_charge": -0.02, "size_check_eV": -0.01}, {"atom": "O186", "which": "3.7 Å from the defect's centre", "place": "2.1 Å into the amorphous SiO₂ from interface 2", "bonds_angstrom": {"Si128": 1.614, "Si116": 1.62}, "bond_angles_degrees": [156], "iao_charge": -0.92, "O 1s shift, eV": {"HSE06": -0.08, "r²SCAN": -0.09, "PBEsol": -0.12}, "parts_of_PBEsol's_shift_eV": {"initial_state": 0.2, "final_state": -0.32}, "change_eV": {"HSE06": 0.03, "r²SCAN": 0.02, "PBEsol": 0.0}, "parts_of_PBEsol's_change_eV": {"initial_state": 0.02, "final_state": -0.02}, "size_check_eV": 0.0}], "near_atoms_angstrom": {"Si7": [0.0, 0.0, 0.0], "Si15": [-1.95, 0.82, 1.06], "Si16": [0.83, -1.91, 1.13], "Si8": [1.69, 1.75, -0.13], "O175": [-2.3, -2.22, -1.12], "Si23": [-0.66, 2.2, 2.5], "Si24": [2.25, -0.61, 2.49], "O185": [1.96, 2.24, -1.7], "O186": [-0.41, -2.2, -2.94], "Si11": [3.53, 0.83, 1.1], "Si14": [0.81, 3.51, 1.2], "Si32": [0.79, 0.79, 3.78], "Si128": [-2.0, -2.14, -2.72], "O146": [2.19, -1.56, -3.11], "Si4": [-3.63, 1.95, -0.22], "Si20": [-3.32, -0.63, 2.4], "Si6": [1.95, -3.68, 0.01]}, "PBEsol's initial-state changes of the near atoms' lines, with no hole, eV": {"Si7 2p": 0.26, "Si15 2p": 0.06, "Si16 2p": 0.02, "Si8 2p": 0.07, "O175 1s": 0.0, "Si23 2p": 0.03, "Si24 2p": 0.02, "O185 1s": 0.01, "O186 1s": 0.02, "Si11 2p": 0.01, "Si14 2p": 0.01, "Si32 2p": -0.01, "Si128 2p": 0.0, "O146 1s": -0.01, "Si4 2p": 0.0, "Si20 2p": 0.0, "Si6 2p": 0.0}}], "median minutes for one hole on 32 CPUs, with each functional starting from the last one's orbitals": {"PBEsol": 2.6, "r²SCAN": 3.3, "HSE06": 10.6}, "run_times": ["single points of the ground state in VASP, in PBEsol, then r²SCAN, then HSE06, 2 runs (207 to 208 atoms): 1,031 to 2,604 s each on 32 vCPUs (Intel Xeon).", "single points with a core hole in VASP, in PBEsol, then r²SCAN, then HSE06, 10 runs (207 to 208 atoms): 694 to 2,122 s each on 32 vCPUs (AMD EPYC, Intel Xeon).", "single points with a core hole in VASP, in PBEsol, then r²SCAN (207 atoms): 1,024 s on 32 vCPUs (AMD EPYC)."]}